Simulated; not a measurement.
{"fragment": "HF", "formula": "HF", "face": "β-Mo₂N(001)", "about": "Part of a network of reactions for the thermal atomic layer deposition of Mo2N on itself. The slab was cut from the crystal at rev-vdW-DF2's lattice (a = 4.244, c = 7.987 Å), and is 10.3 Å thick, with its lowest 67% of atoms held and Mo and N outermost. In rev-vdW-DF2 it had the lowest surface energy of 12 endings with the film's own formula, of 8 low-index faces that aren't polar, each in its smallest cell. In rev-vdW-DF2's tests of this slab with Cl, CO and an adatom, a finer k-mesh than the energies' moved an energy of adsorption by up to 0.03 eV (1.3%), a wider cell (where the site was the same) by 0.01 eV (0.4%), and more held layers by 0.01 eV (0.6%), where the percentages are of those energies' mean size. In rev-vdW-DF2 3.5% of the bulk crystal's phonon modes are imaginary, down to 125i cm⁻¹, so it may distort, though this slab didn't. By that functional's static energies this ending would take up more N wherever the film is stable, so a lone fragment here binds to a face that would probably be partly covered. Vibrations are taken on a rigid slab, so by the reduced mass the stretch of a bond to one of its N, other than H's, can be a quarter or more too low. The film is taken to be this form of the crystal, though it may grow in another, or be amorphous.", "method": "Plane-wave PAW DFT. rev-vdW-DF2 made the structures and vibrations, from starts that learned potentials proposed, and r²SCAN+rVV10, optB88-vdW and RPBE are single points on those structures. optB88-vdW is close kin to rev-vdW-DF2, so their agreement shows little, and RPBE has no dispersion, so it binds large fragments too weakly. A star marks what is adsorbed. Each fragment is alone in its cell on a clean face, where a film that grows is crowded and rough. Energies are electronic, with no zero-point energy unless they say so. The slab is Mo72N36, with its lowest 72 atoms held, in a cell of 1.08 nm² by 25 Å, with a dipole correction. Its k-mesh is 2×2 shifted for structures and 3×3 shifted for energies, which are extrapolated from a Gaussian smearing of 0.2 eV. Each energy had a search for lower electronic states. rev-vdW-DF2's also tested for a magnet, and the other methods have spin only where it found one. Free molecules and solids were relaxed in rev-vdW-DF2 too, in cells and meshes of their own, and each method has one cutoff for them and the slab. Atoms count as bonded within 1.22 times the sum of their covalent radii plus 0.1 Å, and hollows of different stacking aren't told apart. Wavenumbers are with the slab held still, so by the reduced mass the stretch of a bond to one of its atoms is too low, by up to about half where that atom is much the lighter.", "search": "The learned potential PET-MAD relaxed 32 starts, which were made by docking it at random sites. It then tried 16 changes to the lowest. Another learned potential relaxed 48 more starts. DFT relaxed 5 of the proposed structures.", "known_errors": ["Against 9 binding energies of H, O and small molecules on Ru, Rh and Ir, derived from measurements, the mean absolute error was 0.33 eV (29% of the mean size) in rev-vdW-DF2, 0.49 (43%) in r²SCAN+rVV10, 0.33 (29%) in optB88-vdW and 0.29 (25%) in RPBE. In rev-vdW-DF2, all of them were too strong. RPBE's error is mostly that of NH₃ and two alkanes, which it binds too weakly or not at all. In rev-vdW-DF2, 7 differences between them of over 0.2 eV (0.61 on average) were 25% off, and 100% had the right sign. So rev-vdW-DF2 missed our pass mark (0.2 eV and 25%, with differences under 50% off and 85% right in sign). Trends between faces are barely tested. No measured case had a halogen, a precursor or a large ligand, or was on Mo or a compound.", "A random 75 early fragments were searched again, about three times as hard and from another seed. In rev-vdW-DF2 that found a state over 0.1 eV lower (3% of a mean formation energy) in 6 of them, by at most 0.8 eV. The larger ones among them had had about 50 to 65 starts on PET-MAD, where later ones have 112."], "adsorption_energy_eV": {"reaction": "HF(g) → HF*", "rev-vdW-DF2": -0.49, "r²SCAN+rVV10": -0.6, "optB88-vdW": -0.5, "RPBE": -0.15, "range": "0.45 eV, 103% of their mean size (0.11 eV without RPBE)", "signs": "agree"}, "desorption": {"about": "Whole, by detailed balance with an ideal gas, assuming that every collision sticks with no barrier, on 15 sites a nm². It may react sooner. The adsorbate's atoms vibrate harmonically on a rigid slab, with imaginary modes and those under 50 cm⁻¹ raised to that, which understates the entropy of what is loosely bound.", "°C": [200, 300, 400], "rev-vdW-DF2_zero_point_change_on_adsorbing_eV": 0.01, "free_energy_of_adsorption_at_10_Pa_eV": {"rev-vdW-DF2": [0.5, 0.7, 0.91], "r²SCAN+rVV10": [0.39, 0.6, 0.8], "optB88-vdW": [0.49, 0.7, 0.9], "RPBE": [0.83, 1.04, 1.25]}, "log10_rate_constant_per_s": {"rev-vdW-DF2": [9.6, 10.4, 11.0], "r²SCAN+rVV10": [8.4, 9.5, 10.2], "optB88-vdW": [9.5, 10.4, 10.9], "RPBE": [13.1, 13.4, 13.5], "range": [4.7, 3.9, 3.3], "range_without_RPBE": [1.2, 0.9, 0.8]}}, "in_rev-vdW-DF2": {"bonded": "F to 1 Mo", "bonds_to_the_slab_Å": {"F1–Mo(s)": [2.39]}, "own_bonds_Å": {"F1–H2": 0.99}, "bader_charge_e": -0.18, "bader_charges_e": {"F1": -0.75, "H2": 0.57}, "work_function_eV": {"clean": 4.15, "with_it": 4.29}, "d_band_centre_of_the_bonded_atoms_when_clean_eV": -0.35, "largest_move_of_a_slab_atom_Å": 0.05, "wavenumbers_cm-1": "70 118 178 372 628 2769", "poses_and_their_eV_above_it_on_the_structures_mesh": [["F to 1 Mo", 0.0], ["F to 1 Mo", 0.05], ["F to 1 Mo", 0.08], ["F to 1 Mo", 0.11]], "structure_Å": "F1 0.00 0.00 1.98; H2 -0.63 0.62 1.53; Mo(s) 0.59 -0.59 -0.25"}, "run_times": ["a search for a fragment's poses with the learned potential PET-MAD (110 atoms): 143 s on 16 vCPUs (AMD EPYC).", "relaxations with a learned potential, and not DFT (110 atoms): 4 s on one shared H100.", "rev-vdW-DF2 relaxation of a slab, 6 runs (108 to 110 atoms): 56 to 205 s each on 16 vCPUs (AMD EPYC, Intel Xeon).", "rev-vdW-DF2 single point on a slab, with a search for lower electronic states, 3 runs (108 to 110 atoms): 35 to 615 s each on 16 vCPUs (AMD EPYC, Intel Xeon).", "r²SCAN+rVV10 single point on a slab, with a search for lower electronic states, 2 runs (108 to 110 atoms): 314 to 332 s each on 16 vCPUs (Intel Xeon).", "optB88-vdW single point on a slab, with a search for lower electronic states, 2 runs (108 to 110 atoms): 91 to 247 s each on 16 vCPUs (Intel Xeon).", "RPBE single point on a slab, with a search for lower electronic states, 2 runs (108 to 110 atoms): 114 to 180 s each on 16 vCPUs (Intel Xeon).", "rev-vdW-DF2 force constants of an adsorbate by finite differences in the DFT code (110 atoms): 232 s on 16 vCPUs (AMD EPYC)."]}